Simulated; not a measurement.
{"formula": "PSe", "space_group": "P2_1/c", "property": "spin–orbit splittings at the band edges", "method": {"name": "r²SCAN with spin–orbit coupling", "program": "dft", "known_error": "In our tests on 11 semiconductors with no atom heavier than tellurium, r²SCAN's split-off energies were typically 5% under the measured ones (in Carrier and Wei, arXiv:cond-mat/0403409), while its gaps are usually too narrow, and its spin splittings have had only one test against measurement (Sakano et al., arXiv:1205.3005)."}, "notes": ["The bands, and so the gap, were made self-consistent with spin–orbit coupling, with no atom moved.", "The crystal has an inversion, which with time reversal keeps every level twofold, so no band's spins are split.", "Coordinates of k are in the reciprocal axes of the conventional cell.", "The remaining notes are on the crystal's structure and ground state.", "The gap in r²SCAN+rVV10 is typically 20 to 30% too narrow, by our tests."], "caution": "The crystal's structure or ground state is in some doubt; see the notes after the results.", "values": {"r²SCAN_gap_without_the_coupling_eV": 2.33, "r²SCAN_gap_with_the_coupling_eV": 2.3, "valence_top_at": "near k = (0.17, 0.33, −0.5)", "conduction_bottom_at": "near k = (0.29, 0.27, 0.1)", "valence_spin_splitting_meV": 0, "valence_spin_splitting_coefficient_α_eV_Å": 0, "conduction_spin_splitting_meV": 0, "conduction_spin_splitting_coefficient_α_eV_Å": 0}, "structure": {"cell": {"a": 11.145, "b": 7.328, "c": 11.443, "beta": 115.52}, "sites": [["P", "4e", 0.17, 0.1941, 0.2413], ["P", "4e", 0.1747, 0.6295, 0.3061], ["P", "4e", 0.2648, 0.0062, 0.1565], ["P", "4e", 0.3271, 0.6922, 0.9467], ["Se", "4e", 0.1059, 0.7141, 0.6149], ["Se", "4e", 0.1945, 0.0521, 0.428], ["Se", "4e", 0.3274, 0.0801, 0.8069], ["Se", "4e", 0.4393, 0.6078, 0.8308]], "relaxed_in": "r²SCAN+rVV10", "starting_structure": "a calculated one from the Materials Project"}, "ground_state": {"method": "r²SCAN+rVV10", "program": "dft", "energy_above_hull_meV_per_atom": 0, "magnetic_order": "none"}, "notes_on_the_results": {"notes": ["Without the coupling, neither edge is a threefold level that lies clear of the other bands, so no split-off energy is given.", "The remaining notes are on the crystal's structure and ground state.", "Learned potentials relaxed some other structures of this formula and put them higher, and DFT didn't calculate them, so one may still be lower."]}, "run_times": {"this_property": ["r²SCAN single point (32 atoms, 12 k-points): 26 s on 4 vCPUs (AMD EPYC).", "r²SCAN single point (32 atoms, 48 k-points): 16 s on 16 vCPUs (AMD EPYC).", "r²SCAN single point with band energies, 3 runs (32 atoms, 12 k-points): from 27 s (bands at 41 k-points) to 41 s (bands at 61 k-points) on 16 vCPUs (AMD EPYC), summing to 1.7 min.", "r²SCAN+SOC single point with band energies (32 atoms, 12 k-points, with a search for the band edges over many further k-points): 88 s on 16 vCPUs (AMD EPYC).", "Together these used 57 vCPU-minutes."]}}